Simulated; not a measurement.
{"formula": "BaLa2ZnO5", "space_group": "I4/mcm", "property": "point defect", "of": {"defect": "La on Ba's site"}, "method": {"name": "r²SCAN supercell at one k-point, searched from several starting structures in PBEsol, relaxed in VASP, given its energies by single points in our DFT code, corrected for its size, and set against HSE06's band edges", "program": "VASP 6.6.1 for the supercells' structures, with our DFT code for their energies, our DFT code for the band edges and the permittivity, and pydefect 0.10.1 for the correction", "known_error": "This sort of defect wasn't checked systematically, but donors' levels deeper than 0.1 eV were 0.4 eV from measured ones on average, and anion vacancies' 0.6 eV; formation energies were 0.5 eV off for Schottky and Frenkel pairs, nearly all in halides, and a like calculation of neutral oxygen vacancies was 0.8 eV off. All those tests but the oxygen vacancies' had VASP's energies for the supercells, and not our DFT code's. The cells weren't relaxed again in our DFT code, which would usually change the energies only slightly."}, "notes": ["Charges from +1 to −1 were calculated, in a supercell of 72 atoms whose images lie 9.8 Å apart. There, at one mean-value k-point, away from Γ, VASP relaxed eleven defect structures with PBEsol, and then, with r²SCAN, the best at each charge that the defect held. A relaxation stops, often at its first step in the second functional, once it is predicted to gain under 4 meV more in the first or 8 meV in the second, and that gain is counted. One that runs out of steps may have up to 50 meV left. The size correction (after Kumagai and Oba) uses a static permittivity of 25 to 34 by axis.", "The remaining notes are on the crystal's structure and ground state.", "The gap in r²SCAN is typically 20 to 30% too narrow, by our tests."], "caution": "Some of these results are doubtful; see the notes after them.", "values": {"host_band_gap_eV": 4.65, "stable_charges": [1, 0], "further_charges_may_be_stable": true, "transition_levels": [{"charges": "+1/0", "above_valence_band_eV": null, "below_conduction_band_eV": null}], "formation_energy_with_fermi_level_at_valence_band_top_eV": {"+1": -1.88, "0": null, "-1": 7.34}, "formation_energy_with_fermi_level_in_mid_gap_eV": 0.44, "growth_for_these_energies": {"favours_the_defect": "most", "chemical_potentials_from_elements_at_0_K_eV": {"La": -4.34, "Ba": -2.69}, "in_equilibrium_with": ["solid La₂O₃ from the Materials Project", "solid BaZn₁₃ from the Materials Project", "solid ZnO from the Materials Project"]}, "opposite_growth": {"chemical_potentials_from_elements_at_0_K_eV": {"La": -7.58, "Ba": -4.47}, "in_equilibrium_with": ["O₂ gas at 1000 K and 1 bar", "solid BaLa₂O₄ from the Materials Project", "solid Ba₂ZnO₃ from the Materials Project"], "adds_to_formation_energy_eV": 1.47}, "unpaired_electrons": {"+1": 0, "0": 1}}, "structure": {"cell": {"a": 6.905, "c": 11.588}, "sites": [["Ba", "4a", 0, 0, 0.25], ["La", "8h", 0.1747, 0.6747, 0], ["Zn", "4b", 0, 0.5, 0.25], ["O", "4c", 0, 0, 0], ["O", "16l", 0.1452, 0.6452, 0.3661]], "relaxed_in": "r²SCAN", "starting_structure": "a measured one from the Crystallography Open Database"}, "ground_state": {"method": "r²SCAN", "program": "our DFT code", "energy_above_hull_meV_per_atom": 0, "magnetic_order": "none"}, "notes_on_the_results": {"notes": ["Aligned by the mean electrostatic potential, HSE06's valence-band top lies 0.75 eV below r²SCAN's, and its conduction-band bottom 0.29 eV above r²SCAN's, whose gap is 3.61 eV with the supercell's settings. Unless it is said below, a deep level stays put while those edges move, so its depth changes by that edge's shift.", "The formation energies and levels are from single points in our DFT code with r²SCAN, at the same k-point, on the structures that VASP relaxed: the perfect cell's and the defect's at charges of +1 and −1, and also as the trapped electron distorts it. The elements' energies are our DFT code's too, as the chemical potentials are. The structures, the spins, the orbitals that decide which states count and the relaxation that follows a capture are VASP's. So are r²SCAN's own gap and band edges above.", "It isn't known whether the defect can turn negative.", "At a charge of +1, it has 10 O at 2.53 to 3.16 Å and 4 Zn at 3.43 Å, where Ba had 10 O at 2.90 to 2.97 Å and 4 Zn at 3.45 Å. At a charge of 0 the defect has the localised electron. 96% of its orbital is on one La. The La's 10 bonds to O, of 2.53 to 3.16 Å, change by between −0.18 and +0.36 Å.", "At a charge of −1 it or the atoms near it can rearrange, but the best such structure that was found misses being stable by 0.45 eV where it comes nearest: it has 6 O at 2.49 to 2.83 Å and 3 Zn at 3.20 to 3.28 Å, where Ba had 10 O at 2.90 to 2.97 Å and 4 Zn at 3.45 Å (of which 1 Zn is now 3.74 Å away and 4 O are now 3.20 to 3.92 Å away), and lies 0.4 Å off the site.", "The following capture's numbers are only for information, and aren't settled, since the energy of one of its two charges isn't. At a charge of 0 the defect can capture a hole from the valence-band top, which frees 4.12 eV. The atoms then move, by 4.3 amu^½ Å in mass-weighted distance, and give 1.02 eV to phonons, so the emission peaks at 3.10 eV. Of that relaxation, 0.35 eV is the correction for the cell's size, mostly for the ions' polarisation beyond it. The motion and its forces are only those within the cell. By the forces that set off that motion, the phonons' mean energy is 41 meV, and so the Huang–Rhys factor is 25. That makes the band 0.48 eV wide at half its height in the cold, and 0.59 eV at 300 K. The two states' parabolas cross 2.4 eV up, which is the classical barrier to capture without light. Any error in HSE06's gap passes into these energies.", "Where La has a partly filled d or f shell, its levels are less sure, since r²SCAN misplaces such a shell. Much of the conduction-band bottom lies on La, whose 4f levels r²SCAN misplaces, so the defect's levels are less sure than usual. At a charge of −1 the extra electrons spread widely from each of the search's usual starting structures that settled in PBEsol, whose conduction band lies too low. So four distorted starting structures were relaxed again at a k-point where that band lies 0.55 eV higher. The lowest structure that kept those electrons localised was relaxed in r²SCAN at the usual k-point, and kept them there too.", "At a charge of 0 the electron settles on La, whose empty 4f levels r²SCAN puts too low, so that charge's energy and levels aren't settled.", "These numbers aren't settled, and are only for information. With the Fermi level at the valence-band top, the formation energy came out at 2.23 eV at a charge of 0. A localised carrier's energy is from an orbital of the distorted cell without it, and moves with its band edge from r²SCAN to HSE06. Counted from the valence-band top, the runs put the level (+1/0) at 4.12 eV.", "O₂ is taken as no richer than at 1000 K and 1 bar, and all else is at 0 K. With the Fermi level less than 1.88 eV above the valence-band top its energy is below zero, so it would form until it had pushed the Fermi level back.", "Only the nearest neighbours are listed, so longer bonds may be left out. HSE06 often makes so wide a gap too narrow, by a few tenths of an eV or, in the widest, by over 2 eV, so levels may lie further from one edge or both than is given, and one just inside the true gap may be missed. The edges' error also passes into the formation energies of charged states, and of those with a shallow or localised carrier.", "Since r²SCAN puts La's 4f levels too low, the charge of 0 may not be stable at all."]}, "run_times": {"this_property": ["Our DFT code, r²SCAN single point, 5 runs: from 10 s (18 atoms, 32 k-points) to 59 s (72 atoms, 1 k-point, charged cell) on 4 vCPUs, summing to 3.5 min.", "Our DFT code, HSE06 single point with band energies (18 atoms, 16 k-points, bands at 1 k-point): 37 s on 16 vCPUs (AMD EPYC).", "Our DFT code, r²SCAN single point with band energies, 2 runs (18 atoms, 75 k-points): 11 s (bands at 4 k-points) and 25 s (bands at 14 k-points) on 4 vCPUs.", "Our DFT code, r²SCAN DFPT Γ-point phonons, permittivity and Born charges with their ground state (18 atoms, 32 k-points, further k-points of its own for the field's response): 23 s on 16 vCPUs (AMD EPYC).", "pydefect, finite-size charge corrections, 18 runs: 2 to 5 s each on 4 vCPUs, summing to 49 s.", "Its runs, timed or not, include those on the perfect crystal, and any on an element, but not those behind its hull of competing phases."]}}